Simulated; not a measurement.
{"formula": "Rh3Zn2Ge2", "space_group": "R-3m", "property": "plasma frequency and Fermi velocity", "method": {"name": "r²SCAN", "program": "The DFT code and BoltzTraP2 26.3.1", "known_error": "In our tests on 28 metals, its plasma frequencies missed the measured ones by 13% in the median and were mostly too high, most of all in the magnets Fe and FeSn, at 1.7 and 2.6 times the measured."}, "notes": ["BoltzTraP2 interpolated the bands from 213 irreducible k-points. The sums over the Fermi surface are at 300 K, without spin–orbit coupling. The plasma frequency is Drude's, unscreened. All electrons are taken to have one mean free path λ, which isn't calculated. Correlations that make electrons heavier are left out."], "structure": {"cell": {"a": 4.19, "c": 20.363}, "sites": [["Rh", "3a", 0, 0, 0], ["Rh", "6c", 0, 0, 0.2606], ["Zn", "6c", 0, 0, 0.1344], ["Ge", "6c", 0, 0, 0.3889]], "relaxed_in": "r²SCAN", "starting_structure": "a calculated one from the Alexandria database"}, "values": {"plasma_frequency_eV": 5.49, "rms_fermi_velocity_1e5_m_per_s": 6.02, "resistivity_times_mean_free_path_1e-16_ohm_m2": 11.0, "lowest_plasma_frequency_eV": 4.26, "highest_plasma_frequency_eV": 6.02, "resistivity_times_mean_free_path_along_best_axis_1e-16_ohm_m2": 9.02, "resistivity_times_mean_free_path_along_worst_axis_1e-16_ohm_m2": 19.3}, "ground_state": {"method": "r²SCAN", "program": "dft", "energy_above_hull_meV_per_atom": 83, "magnetic_order": "none"}, "notes_on_the_results": {"notes": ["The plasma frequency is 6.02 eV in the ab plane and 4.26 along c, with a root mean square of 5.49. On their own k-mesh, these sums have 0.47 states per eV and atom at the Fermi level.", "The resistivity times λ is 9.02 × 10⁻¹⁶ Ω m² in the ab plane and 19.3 along c, with a harmonic mean of 11.0."]}, "run_times": {"this_property": ["r²SCAN single point with band energies, 2 runs (7 atoms, 500 k-points): 13 s (bands at 98 k-points) and 13 s (bands at 213 k-points) on 4 vCPUs (AMD EPYC).", "r²SCAN single point with band energies (7 atoms, 500 k-points, bands at 320 k-points): 9 s on 16 vCPUs (AMD EPYC).", "BoltzTraP2, band interpolation and Boltzmann transport, 2 runs (7 atoms, 4 bands): 7 s (98 irreducible k-points) and 10 s (213 irreducible k-points) on 4 vCPUs (AMD EPYC).", "Together these used 5.3 vCPU-minutes."]}}